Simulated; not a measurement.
{"formula": "Fe3Ga", "space_group": "Fm-3m", "property": "formation and cohesive energy", "units": {"formation energy": "eV per atom", "cohesive energy": "eV per atom"}, "notes": ["These energies are for 0 K, without zero-point motion, and without spin–orbit coupling unless their method names it.", "The starting structure is a calculated one from the Materials Project, with 4 atoms in the primitive cell.", "Fe–Ga crystals of this composition are usually body-centred cubic, and only partly ordered. This is their fully ordered form, in Fm-3m, with the same cubic axes.", "Each ground state has the lowest of a few collinear magnetic orders, which needn't be the real crystal's.", "A method without structure_from relaxed the crystal itself. Its time sums all of its runs on this crystal, with any search of magnetic orders. A method with structure_from starts from that ground state, whose runs its time leaves out, and so does one with relaxed_again_from, which then relaxes the crystal by its own method. Runs on elements and free atoms, which many crystals share, are mostly left out too. Machines differ, so like runs' times can differ severalfold. K-points are counted before symmetry."], "calculated": {"the local density approximation": [{"method": "LDA", "program": "our DFT code", "notes": ["Its PAW files were made for PBE, and in tests two programs' LDA formation energies typically differed by 0.01 eV per atom, and by 0.02 in oxides."], "values": {"formation energy": -0.012}, "magnetic_order": "ferromagnetic", "vCPU_hours": 0.7, "longest_run": "Our DFT code, LDA single point (8 atoms, 512 k-points, spin-polarised, light settings): 79 s on 4 vCPUs (Intel Xeon)"}], "GGAs": [{"method": "AM05", "program": "VASP 6.6.1", "values": {"formation energy": -0.096}, "magnetic_order": "ferromagnetic", "notes_on_the_results": {"notes": ["Its formation energy is from hcp Fe (space group P6_3/mmc, antiferromagnetic in AM05, unlike the real metal; AM05 puts this form 46 meV per atom lower than bcc Fe) and α-Ga (space group Cmce)."]}}, {"method": "BLYP", "program": "our DFT code", "values": {"formation energy": -0.007}, "magnetic_order": "ferromagnetic", "vCPU_hours": 0.86, "longest_run": "Our DFT code, BLYP single point (8 atoms, 432 k-points, spin-polarised, light settings): 90 s on 4 vCPUs (Intel Xeon)"}, {"method": "PBE", "program": "our DFT code", "values": {"formation energy": -0.087}, "magnetic_order": "ferromagnetic", "vCPU_hours": 0.67, "longest_run": "Our DFT code, PBE single point (8 atoms, 432 k-points, spin-polarised, light settings): 92 s on 4 vCPUs (Intel Xeon)"}, {"method": "PBEsol", "program": "our DFT code", "values": {"formation energy": -0.091}, "magnetic_order": "ferromagnetic", "vCPU_hours": 0.66, "longest_run": "Our DFT code, PBEsol single point (8 atoms, 512 k-points, spin-polarised, light settings): 37 s on 4 vCPUs (Intel Xeon)", "notes_on_the_results": {"notes": ["Its formation energy is from hcp Fe (space group P6_3/mmc, antiferromagnetic in PBEsol, unlike the real metal; PBEsol puts this form 37 meV per atom lower than bcc Fe) and α-Ga (space group Cmce)."]}}, {"method": "revPBE", "program": "our DFT code", "values": {"formation energy": -0.08}, "magnetic_order": "ferromagnetic", "vCPU_hours": 0.62, "longest_run": "Our DFT code, revPBE single point (8 atoms, 432 k-points, spin-polarised, light settings): 96 s on 4 vCPUs (Intel Xeon)"}, {"method": "RPBE", "program": "our DFT code", "values": {"formation energy": -0.077}, "magnetic_order": "ferromagnetic", "vCPU_hours": 0.69, "longest_run": "Our DFT code, RPBE single point (8 atoms, 432 k-points, spin-polarised, light settings): 1.9 min on 4 vCPUs (Intel Xeon)"}], "GGAs with dispersion forces": [{"method": "BEEF-vdW", "program": "VASP 6.6.1", "values": {"formation energy": -0.075}, "magnetic_order": "ferromagnetic"}, {"method": "optB88-vdW", "program": "VASP 6.6.1", "values": {"formation energy": -0.065}, "magnetic_order": "ferromagnetic"}, {"method": "PBE+D3", "program": "our DFT code", "values": {"formation energy": -0.123}, "magnetic_order": "ferromagnetic", "vCPU_hours": 0.7, "longest_run": "Our DFT code, PBE+D3 single point (4 atoms, 9×9×9 k-mesh, spin-polarised, light settings): 37 s on 4 vCPUs (Intel Xeon)"}, {"method": "rev-vdW-DF2", "program": "VASP 6.6.1", "values": {"formation energy": -0.084}, "magnetic_order": "ferromagnetic"}, {"method": "revPBE+D3", "program": "our DFT code", "values": {"formation energy": -0.143}, "magnetic_order": "ferromagnetic", "vCPU_hours": 0.6, "longest_run": "Our DFT code, revPBE+D3 single point (4 atoms, 9×9×9 k-mesh, spin-polarised, light settings): 32 s on 4 vCPUs (Intel Xeon)"}, {"method": "rVV10", "program": "VASP 6.6.1", "values": {"formation energy": -0.054}, "magnetic_order": "ferromagnetic"}, {"method": "vdW-DF-cx", "program": "VASP 6.6.1", "values": {"formation energy": -0.106}, "magnetic_order": "ferromagnetic"}, {"method": "vdW-DF2", "program": "VASP 6.6.1", "values": {"formation energy": 0.03}, "magnetic_order": "ferromagnetic"}, {"method": "vdW-DF3-opt2", "program": "VASP 6.6.1", "values": {"formation energy": -0.086}, "magnetic_order": "ferromagnetic"}], "meta-GGAs": [{"method": "LAK", "program": "VASP 6.6.1", "values": {"formation energy": 0.008}, "magnetic_order": "ferromagnetic"}, {"method": "MS2", "program": "VASP 6.6.1", "notes": ["In our tests on magnetic metals, MS2's runs in VASP on one structure settled in states up to 0.17 eV per atom apart."], "values": {"formation energy": -0.082}, "magnetic_order": "ferrimagnetic, undecided"}, {"method": "OFR2", "program": "VASP 6.6.1", "notes": ["In our tests this functional took one or more elements, which it isn't run on, to energies that seem too low by over 0.1 eV per atom. A compound could do the same."], "values": {"formation energy": -0.072}, "magnetic_order": "ferromagnetic"}, {"method": "revTPSS", "program": "VASP 6.6.1", "notes": ["In our tests this functional took one or more elements, which it isn't run on, to energies that seem too low by over 0.1 eV per atom. A compound could do the same."], "values": {"formation energy": -0.125}, "magnetic_order": "ferromagnetic"}, {"method": "r²SCAN", "program": "our DFT code", "values": {"formation energy": -0.061, "cohesive energy": 4.27}, "magnetic_order": "ferromagnetic", "vCPU_hours": 0.75, "longest_run": "Our DFT code, r²SCAN relaxation (16 atoms, 210 k-points, spin-polarised, 11 steps): 44 s on 16 vCPUs (Intel Xeon)"}, {"method": "r²SCAN", "program": "VASP 6.6.1", "values": {"formation energy": -0.059, "cohesive energy": 4.27}, "magnetic_order": "ferromagnetic"}, {"method": "r²SCAN+D3", "program": "our DFT code", "values": {"formation energy": -0.077}, "magnetic_order": "ferromagnetic", "vCPU_hours": 0.74, "longest_run": "Our DFT code, r²SCAN+D3 relaxation (16 atoms, 210 k-points, spin-polarised, 10 steps): 29 s on 16 vCPUs (Intel Xeon)"}, {"method": "r²SCAN+D4", "program": "our DFT code", "values": {"formation energy": -0.073}, "magnetic_order": "ferromagnetic", "vCPU_hours": 0.74, "longest_run": "Our DFT code, r²SCAN+D4 relaxation (16 atoms, 210 k-points, spin-polarised, 11 steps): 28 s on 16 vCPUs (AMD EPYC)"}, {"method": "r²SCAN+rVV10", "program": "our DFT code", "values": {"formation energy": -0.072, "cohesive energy": 4.52}, "magnetic_order": "ferromagnetic", "vCPU_hours": 0.76, "longest_run": "Our DFT code, r²SCAN+rVV10 relaxation (16 atoms, 210 k-points, spin-polarised, 10 steps): 32 s on 16 vCPUs (Intel Xeon)"}], "hybrid functionals": [{"method": "B3LYP", "program": "our DFT code", "values": {"formation energy": -0.003}, "magnetic_order": "ferromagnetic, undecided", "vCPU_hours": 14, "longest_run": "Our DFT code, B3LYP relaxation (8 atoms, 256 k-points, spin-polarised, 6 steps): 20 min on 16 vCPUs (AMD EPYC)"}, {"method": "HSE06", "program": "our DFT code", "values": {"formation energy": -0.064}, "magnetic_order": "ferromagnetic, undecided", "vCPU_hours": 7.6, "longest_run": "Our DFT code, HSE06 relaxation (8 atoms, 256 k-points, spin-polarised, 6 steps): 13 min on 16 vCPUs (AMD EPYC)"}, {"method": "HSE06+D3", "program": "our DFT code", "values": {"formation energy": -0.095}, "magnetic_order": "ferromagnetic", "vCPU_hours": 9.1, "longest_run": "Our DFT code, HSE06+D3 relaxation (8 atoms, 256 k-points, spin-polarised, 7 steps): 20 min on 16 vCPUs (Intel Xeon)"}, {"method": "HSEsol", "program": "our DFT code", "values": {"formation energy": -0.072}, "magnetic_order": "ferromagnetic", "vCPU_hours": 7.1, "longest_run": "Our DFT code, HSEsol relaxation (8 atoms, 256 k-points, spin-polarised, 5 steps): 11 min on 16 vCPUs (Intel Xeon)"}, {"method": "PBE0", "program": "our DFT code", "values": {"formation energy": -0.075}, "magnetic_order": "ferromagnetic", "vCPU_hours": 14, "longest_run": "Our DFT code, PBE0 single point (8 atoms, 256 k-points, spin-polarised): 16 min on 16 vCPUs (AMD EPYC)"}, {"method": "r²SCAN0", "program": "our DFT code", "values": {"formation energy": -0.076}, "magnetic_order": "ferromagnetic, undecided", "vCPU_hours": 18, "longest_run": "Our DFT code, r²SCAN0 relaxation (8 atoms, 256 k-points, spin-polarised, 8 steps): 37 min on 16 vCPUs (AMD EPYC)"}, {"method": "r²SCANh", "program": "our DFT code", "values": {"formation energy": -0.045}, "magnetic_order": "ferromagnetic", "vCPU_hours": 12, "longest_run": "Our DFT code, r²SCANh single point (8 atoms, 256 k-points, spin-polarised): 19 min on 16 vCPUs (Intel Xeon)"}]}, "without_a_value": [{"methods": ["optB86b-vdW in VASP"], "why": "It ran, and gave no value of this that we count. Its report says: Elemental Fe couldn't be calculated in optB86b-vdW, so there is no formation energy."}, {"methods": ["PBE+U in our DFT code"], "why": "Our set-up doesn't run it: PBE+U's Hubbard U and elements' energies were fitted to oxides, and don't hold in an alloy."}, {"methods": ["SCAN in VASP"], "why": "Our set-up doesn't run it."}]}